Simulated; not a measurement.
{"property": "core-level binding energies and their shifts (XPS)", "surface": "hydroxylated wurtzite ZnO(0001), with 5.6 bridging OH per nm²", "species": "What this step leaves on the surface.", "step": "Co-reactant's ligand exchange, on hydroxylated wurtzite ZnO(0001), with 5.6 bridging OH per nm²: first GaMe₃ binds at O–H and loses Me as CH₄; and in this step H₂O replaces the grafted group's Me with OH, releasing CH₄", "equation": "O–GaMe₂* + H₂O → O–GaMe(OH)* + CH₄", "notation": "A star marks what is bound to the surface. The atoms before a grafted atom count the surface's hydrogens that its ligands have taken, and it may be bonded to more. Me is methyl.", "molecules": ["GaMe₃, trimethylgallium (TMGa)", "H₂O, water", "CH₄, methane"], "structure_from": "r²SCAN+rVV10 in our DFT code relaxed it, after a search with a learned potential. In that functional the step's energy is -1.46 eV, where a negative one is downhill. That doesn't show that the step occurs, and the product may have lower forms.", "series": ["Core levels after a step on several surfaces: first GaMe₃ binds at X–H and loses Me as CH₄; and in this step H₂O replaces the grafted group's Me with OH, releasing CH₄, changing the surface", "Core levels after a step on hydroxylated wurtzite ZnO(0001), with 5.6 bridging OH per nm²: first MMe₃ binds at O–H and loses Me as CH₄; and in this step H₂O replaces the grafted group's Me with OH, releasing CH₄, changing the central atom M", "Core levels after a step on hydroxylated wurtzite ZnO(0001), with 5.6 bridging OH per nm²: first GaL₃ binds at O–H and loses L as HL; and in this step H₂O replaces the grafted group's L with OH, releasing HL, changing the ligand L"], "slab": "The slab was cut from the bulk crystal, with 4 bilayers, of which the lowest 2 are held. It has one OH for every two top Zn, at places that were sought with the learned potential PET-MAD and ranked in r²SCAN+rVV10. Its back has H on half of the O, which fills its bands. Here its cell has 55 O, 48 Zn, 15 H, Ga and C in all, on 1.08 nm², which makes 0.92 of the added species per nm². The slab is undoped, so the field of the crystal's spontaneous polarisation isn't screened by carriers.", "definition": "A binding energy is the energy that takes one electron out of that atom's core shell, with the other electrons relaxed and the nuclei held, as in the main line of an X-ray photoelectron spectrum (XPS). It counts from the clean face's vacuum level, with the substrate's own lines held where they are on the clean face, as spectra are aligned in practice. A measured spectrum counts from the sample's Fermi level, and so lies several eV lower, so it's the distances between the lines here, the substrate's included, that compare with one. A shift is this line less the other, so that a positive one is a higher binding energy. Its initial-state part is the change in the depth of the shell's Kohn–Sham level without a hole, and its final-state part is the rest, which is negative where the hole is better screened. Satellites, multiplets and vibrations are left out.", "method": "Plane-wave PAW DFT in VASP 6.6.1, in r²SCAN, HSE06 and PBEsol, all on that one structure, with a cutoff of 450 eV, real-space projectors, Gaussian smearing of 0.05 eV, the Γ point, and the Coulomb kernel cut off across the vacuum. The PAW files are O, Zn, H, Ga_d and C. Each energy is the difference of two self-consistent total energies, with and without the hole (ΔSCF). The hole is spherical and has no spin, and the rest of the core is frozen. The runs have no spin. The electron leaves the slab. Our own classical correction turns the thin slab, with a hole in every cell, into a thick solid with one hole. It treats the hole as a charge in a layered dielectric (after Komsa and Pasquarello, Phys. Rev. Lett. 110, 095505, 2013), whose permittivity is the slab's own answer to a field in r²SCAN. With a hole the bands' fillings are held, with few or no empty bands, so VASP's warnings of too few bands and of their order are expected. The energy is minimised until a step gains under 3 meV, or for at most 16 steps (twice, if those still gain over 30), in PBEsol from the ground state's orbitals, and then in each other functional from the last one's. That aims at the state which grows out of the ground state, though where the hole pulls an empty level down, electrons can drift into it. Charges are Bader's, from critic2, and count the hole's own. They're only a rough guide to a shift, since a hole makes its atom's basin swell, and the border between two atoms of one element moves easily. So a species' gain of Bader electrons overstates what the hole draws from the slab, most of all where its atom is bonded to the surface. A bond here is a distance within about 0.4 Å of the sum of two covalent radii.", "scale": "The calculation gives only differences, so each functional is made to match one measured line of each element, which no shift depends on: Ga 2p3/2 at 1116.4 eV from the Fermi level in gallium (as given by the X-Ray Data Booklet), with HSE06 made to match r²SCAN on GaMe3 gas instead; O 1s at 539.9 eV in H2O gas (as given by Ozaki et al., 2016); C 1s at 290.84 eV in CH4 gas (as given by Wang and Chong, 2025); Zn 2p3/2 at 1021.8 eV from the Fermi level in zinc (as given by the X-Ray Data Booklet), with HSE06 made to match r²SCAN on ZnMe2 gas instead. ", "known_errors": "Our lab check was on OH, water and small molecules on oxides, half of them on TiO₂. r²SCAN missed 14 measured shifts between two lines of one element in one sample by 0.30 eV on average, or 11% of their mean size (HSE06 by 0.31 eV and PBEsol by 0.29 eV), and by 1.1 at most, and had the right sign in 14 of the 14 of 0.2 eV or more. It missed 4 distances between lines of unlike elements by 0.34 eV on average, or 0.16% (HSE06 by 0.26 eV and PBEsol by 0.53 eV), and by 0.5 at most. That met our own marks. It had no case like this one, with such a species on this sort of substrate, so these values' errors may be larger. The scale of Ga and Zn is set in a metallic crystal, and carries over to other materials less well. On such scales r²SCAN's binding energies of gases were off from measurements by -0.1 to +0.1 eV for Sn, -1.2 to -0.3 eV for Ti, -1.1 to -0.3 eV for Cr, +0.3 to +0.4 eV for Fe and +0.2 to +0.9 eV for Co (at most 0.3%), and no other element was tested. A distance between such a line and another element's has that error too, and shifts between like compounds should be surer. On the molecules by which we chose the PAW files, r²SCAN's shifts differed on average from those of all-electron PySCF, whose whole core relaxes, by 0.04 eV for Ga (2%; 4 molecules; 0.29 eV in the final-state part alone), 0.03 eV for O (2%; 8 molecules; 0.05 eV in the final-state part alone), 0.05 eV for C (1%; 10 molecules; 0.03 eV in the final-state part alone) and 0.14 eV for Zn (6%; 3 molecules; 0.29 eV in the final-state part alone). In tests on a few insulators and semiconductors, a line moved by 0.03 eV on average and 0.16 at most with the holes twice as far apart, at the same coverage (21 holes, in PBEsol); by 0.03 eV on average and 0.10 at most with a thicker slab (9 holes, in PBEsol); by 0.01 eV on average and 0.08 at most with a finer k-mesh (15 holes, in PBEsol); by 0.03 eV on average and 0.13 at most with a cutoff of 600 eV and exact projectors (9 holes, in r²SCAN). Between our thin slabs of one compound, the distance of the substrate's own lines from each other varies by up to about 0.4 eV (0.7 in SrTiO₃). No shift of a surface species from a free molecule was checked against measurements, and such a one also has the error of the face's vacuum level. The lines are for this coverage, and include the field of the species in the other cells. In three PBEsol tests outside metals, a quarter of the coverage moved a line by 0.14 to 0.37 eV, or 14 to 27% of the species' change to the vacuum level. A line also depends on its structure: bonds 0.02 Å shorter moved one molecule's Hf 4f by 0.22 eV.", "not_calculated": "The lines of 1 further sort of atom in or beside the species.", "substrate": {"about": "Its own lines are of a hole on one atom near the clean slab's middle, which is only 5 Å under its outermost atoms, moved by their initial-state shifts to the mean of that element's atoms there.", "doubt": "This polar slab has a field of its own, which tilted the inner levels by about 0.14 eV a bilayer in a PBEsol test of one ending. That lowers the top's lines against the substrate's own by roughly 0.2 eV, which isn't taken out, and can be most of a shift.", "binding_energy_eV": {"Zn 2p3/2": {"r²SCAN": 1024.07, "HSE06": 1024.06, "PBEsol": 1024.09}, "O 1s": {"r²SCAN": 533.28, "HSE06": 533.11, "PBEsol": 533.52}}, "standard_deviation_of_those_atoms'_levels_in_r²SCAN_eV": {"Zn": 0.13, "O": 0.07}, "electronic_permittivity_in_the_slab's_middle_in_r²SCAN": 4.6, "change_of_the_vacuum_level_from_the_clean_face's_in_r²SCAN_eV": 0.89}, "lines": [{"line": "Ga 2p3/2", "atom": "Ga1", "which_is": "Ga in CH4GaO, bonded to O and C, and to 2 O of the surface", "atoms_like_it_with_itself": 1, "bond_lengths_ang": {"O": [1.91], "C": [1.95], "surface O": [1.81, 1.95]}, "height_over_the_clean_face's_outermost_heavy_atom_ang": 1.3, "binding_energy_eV": {"r²SCAN": 1120.28, "HSE06": 1120.32, "PBEsol": 1120.17}, "shifts": [{"from": "free GaMe3's Ga bonded to 3 C", "eV": {"r²SCAN": -2.88, "HSE06": -2.84, "PBEsol": -2.9}, "initial-state_part_in_r²SCAN_eV": -1.96, "final-state_part_in_r²SCAN_eV": -0.92}], "in_r²SCAN": {"bader_charge_without_and_with_the_hole_e": [1.68, 2.02], "species'_gain_of_bader_electrons_with_the_hole": 0.36, "correction_for_the_hole's_images_already_included_eV": 3.25}}, {"line": "O 1s", "atom": "O2", "which_is": "O in CH4GaO, bonded to H and Ga, and to Zn of the surface", "atoms_like_it_with_itself": 1, "bond_lengths_ang": {"H": [0.96], "Ga": [1.91], "surface Zn": [2.01]}, "height_over_the_clean_face's_outermost_heavy_atom_ang": 0.6, "binding_energy_eV": {"r²SCAN": 535.05, "HSE06": 535.01, "PBEsol": 535.05}, "shifts": [{"from": "the substrate's own line", "eV": {"r²SCAN": 1.77, "HSE06": 1.89, "PBEsol": 1.53}, "initial-state_part_in_r²SCAN_eV": 0.54, "final-state_part_in_r²SCAN_eV": 1.23}, {"from": "free H2O's O bonded to 2 H", "eV": {"r²SCAN": -4.85, "HSE06": -4.89, "PBEsol": -4.85}, "initial-state_part_in_r²SCAN_eV": -1.53, "final-state_part_in_r²SCAN_eV": -3.32}], "in_r²SCAN": {"bader_charge_without_and_with_the_hole_e": [-1.29, -0.81], "species'_gain_of_bader_electrons_with_the_hole": 0.25, "correction_for_the_hole's_images_already_included_eV": 3.11}}, {"line": "C 1s", "atom": "C3", "which_is": "C in CH4GaO, bonded to 3 H and Ga", "atoms_like_it_with_itself": 1, "bond_lengths_ang": {"H": [1.09, 1.09, 1.09], "Ga": [1.95]}, "height_over_the_clean_face's_outermost_heavy_atom_ang": 3.2, "binding_energy_eV": {"r²SCAN": 287.53, "HSE06": 287.57, "PBEsol": 287.62}, "shifts": [{"from": "free GaMe3's C bonded to 3 H and Ga", "eV": {"r²SCAN": -2.04, "HSE06": -2.03, "PBEsol": -2.05}, "initial-state_part_in_r²SCAN_eV": -1.02, "final-state_part_in_r²SCAN_eV": -1.02}], "in_r²SCAN": {"bader_charge_without_and_with_the_hole_e": [-0.38, -1.21], "species'_gain_of_bader_electrons_with_the_hole": 0.23, "correction_for_the_hole's_images_already_included_eV": 3.6}}, {"line": "O 1s", "atom": "O4", "which_is": "surface O bonded to H and Zn, and to Ga of the species", "atoms_like_it_with_itself": 1, "bond_lengths_ang": {"H": [0.96], "Zn": [2.01], "species Ga": [1.95]}, "height_over_the_clean_face's_outermost_heavy_atom_ang": 0.5, "binding_energy_eV": {"r²SCAN": 534.91, "HSE06": 534.85, "PBEsol": 534.92}, "shifts": [{"from": "the substrate's own line", "eV": {"r²SCAN": 1.63, "HSE06": 1.74, "PBEsol": 1.4}, "initial-state_part_in_r²SCAN_eV": 0.47, "final-state_part_in_r²SCAN_eV": 1.16}], "in_r²SCAN": {"bader_charge_without_and_with_the_hole_e": [-1.3, -0.81], "correction_for_the_hole's_images_already_included_eV": 3.11}}, {"line": "Zn 2p3/2", "atom": "Zn5", "which_is": "surface Zn bonded to 3 O, and to O of the species", "atoms_like_it_with_itself": 1, "bond_lengths_ang": {"O": [1.93, 1.95, 1.97], "species O": [2.01]}, "height_over_the_clean_face's_outermost_heavy_atom_ang": -1.4, "binding_energy_eV": {"r²SCAN": 1024.03, "HSE06": 1024.05, "PBEsol": 1024.01}, "shifts": [{"from": "the substrate's own line", "eV": {"r²SCAN": -0.04, "HSE06": -0.01, "PBEsol": -0.08}, "initial-state_part_in_r²SCAN_eV": -0.22, "final-state_part_in_r²SCAN_eV": 0.18}], "in_r²SCAN": {"bader_charge_without_and_with_the_hole_e": [1.29, 1.88], "correction_for_the_hole's_images_already_included_eV": 2.89}}, {"line": "O 1s", "atom": "O6", "which_is": "surface O bonded to 2 Zn, and to Ga of the species", "atoms_like_it_with_itself": 1, "bond_lengths_ang": {"Zn": [1.96, 2.12], "species Ga": [1.81]}, "height_over_the_clean_face's_outermost_heavy_atom_ang": 0.2, "binding_energy_eV": {"r²SCAN": 532.56, "HSE06": 532.45, "PBEsol": 532.79}, "shifts": [{"from": "the substrate's own line", "eV": {"r²SCAN": -0.72, "HSE06": -0.66, "PBEsol": -0.73}, "initial-state_part_in_r²SCAN_eV": -0.93, "final-state_part_in_r²SCAN_eV": 0.21}], "in_r²SCAN": {"bader_charge_without_and_with_the_hole_e": [-1.28, -0.79], "correction_for_the_hole's_images_already_included_eV": 3.07}}, {"line": "O 1s", "atom": "O7", "which_is": "surface O bonded to H and 2 Zn", "atoms_like_it_with_itself": 1, "bond_lengths_ang": {"H": [0.96], "Zn": [2.05, 2.07]}, "height_over_the_clean_face's_outermost_heavy_atom_ang": 0.2, "binding_energy_eV": {"r²SCAN": 534.5, "HSE06": 534.45, "PBEsol": 534.57}, "shifts": [{"from": "the substrate's own line", "eV": {"r²SCAN": 1.23, "HSE06": 1.34, "PBEsol": 1.04}, "initial-state_part_in_r²SCAN_eV": 0.19, "final-state_part_in_r²SCAN_eV": 1.04}], "in_r²SCAN": {"bader_charge_without_and_with_the_hole_e": [-1.28, -0.8], "correction_for_the_hole's_images_already_included_eV": 2.99}}], "agreement_of_the_functionals": {"shifts_whose_sign_they_agree_on": 7, "shifts_whose_sign_they_disagree_on": 0, "other_shifts_within_0.1_eV_of_zero_in_one_or_more": 1, "their_mean_span": "0.16 eV, or 8% of the shifts' mean size"}, "clean_face's_top_atoms'_binding_energies_in_r²SCAN_eV": ["O bonded to H and 3 Zn, 0.0 Å deep: 534.63", "Zn bonded to 5 O, 1.1 Å deep: 1024.53", "Zn bonded to 4 O, 1.4 Å deep: 1024.38", "O bonded to 4 Zn, 1.7 Å deep: 533.29", "O bonded to 4 Zn, 2.1 Å deep: 533.06"], "structure": {"about": "In Å, with z along the outward normal. The atoms with lines are numbered, and the rest of the species and the slab's nearest atoms follow.", "cell_ang": [[11.174, 0.0, 0.0], [-5.587, 9.677, 0.0], [0.0, 0.0, 25.0]], "atoms": ["Ga1 0.00 0.00 0.00", "O2 -1.49 0.97 -0.70", "C3 0.12 -0.13 1.94", "O4 -0.44 -1.74 -0.75", "Zn5 -1.12 0.95 -2.68", "O6 1.26 0.75 -1.07", "O7 0.35 -4.76 -1.11", "H 0.35 0.84 2.38", "H -0.82 -0.49 2.36", "H 0.91 -0.82 2.23", "H -2.38 0.65 -0.50", "H 0.67 -5.39 -0.45", "H -0.18 -2.54 -0.28", "O -0.15 2.50 -3.31", "O -0.11 -0.59 -3.33", "Zn 1.72 -0.48 -2.53", "O -3.00 0.84 -3.23", "Zn -1.06 -2.15 -2.62", "Zn 1.58 -3.95 -2.53", "Zn -1.00 -5.32 -2.58", "Zn 1.58 2.47 -2.27", "O -0.18 -3.71 -3.38", "O 2.80 1.09 -3.18", "O -4.90 1.07 -1.32", "H -5.09 1.14 -0.38", "Zn -4.07 -0.72 -2.50", "Zn -2.94 0.92 -5.18", "O -2.90 4.11 -3.00", "O -5.72 2.75 -3.32", "Zn -0.14 -0.63 -5.26", "Zn -3.92 2.45 -2.63", "Zn -0.96 4.13 -2.62", "O -1.11 0.97 -5.87", "Zn -0.14 2.57 -5.24", "O 0.58 4.12 -1.26"]}, "run_times": ["the ground state of a slab in VASP, in PBEsol and then r²SCAN and then HSE06, with its answer to a field (120 atoms): 1,597 s on 16 vCPUs (AMD EPYC).", "a core hole of a slab in VASP, in PBEsol and then r²SCAN and then HSE06, 7 runs (120 atoms): 1,132 to 1,993 s each on 16 vCPUs (AMD EPYC, Intel Xeon)."]}